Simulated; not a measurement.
{"formula": "La3MgAl", "space_group": "Cmcm", "property": "magnetic ground state among collinear orders", "method": {"name": "r²SCAN", "program": "dft", "known_error": "On metals with no moment on V to Ni or in an f shell in our tests, it told rightly whether a magnet has a net moment or is an antiferromagnet in 4 of 7, gave moments to 7 of 18 that have no magnetic order, and made weak magnets' moments several times too large. Its competing phases and elements may have used any of our builds. Put on one zero, their energies agreed within 0.13 meV per atom in nine of ten, but about one magnetic run in fifty ended in another state."}, "notes": ["The moments are spins alone, and a site's is that within a sphere whose radius is about 0.4 of its atom's shortest bond.", "A label such as La1 counts that element's sites, in the structure's order.", "r²SCAN can give a metal moments that are too large, or that the real one lacks, and can choose the wrong order."], "caution": "Some of these results are doubtful; see the notes after them.", "values": {"magnetic_order": "antiferromagnetic", "kind_of_order_is_decided_in_this_method": false, "net_moment_μB_per_formula_unit": 0.0, "site_moments_μB": {"La1": [0.16, -0.16], "La2": [0.05, -0.05], "La3": [0.16, -0.16]}, "list_of_orders": [{"order": "the ground state's order (spins opposed in half of the La1–La1 pairs at 3.77 Å, all at 5.55 Å, all of the La3–La3 pairs at 5.55 Å and none of the La1–La3 pairs at 7.55 Å)", "energy_meV_per_magnetic_atom": -3.3}, {"order": "parallel spins", "energy_meV_per_magnetic_atom": 0}, {"order": "spins opposed in none of the La1–La1 pairs at 3.77 Å, none at 5.55 Å, none of the La3–La3 pairs at 5.55 Å and all of the La1–La3 pairs at 7.55 Å", "energy_meV_per_magnetic_atom": 0.3}]}, "structure": {"cell": {"a": 5.561, "b": 20.211, "c": 5.555}, "sites": [["La", "4c", 0, 0.0631, 0.25], ["La", "4c", 0, 0.2495, 0.25], ["La", "4c", 0, 0.4359, 0.25], ["Mg", "4c", 0, 0.6567, 0.25], ["Al", "4c", 0, 0.8425, 0.25]], "relaxed_in": "r²SCAN", "starting_structure": "a calculated one from the Alexandria database"}, "ground_state": {"method": "r²SCAN", "program": "dft", "energy_above_hull_meV_per_atom": 36}, "notes_on_the_results": {"notes": ["By their coarse meshes of k-points, the list's energies can be several meV off.", "The magnetic order is undecided, since the lowest states are too close to rank with confidence. One of them has a net moment of 1.3 μB per formula unit, and the values are for another. Spins are opposed in half of the La1–La1 pairs at 3.77 Å and in half of the La1–La3 pairs at 3.79 Å. The spins form (111) layers 1.4 to 2.4 Å apart, two up and two down.", "This is the lowest state found from 21 collinear starts. The list's distances and energies, per magnetic atom, are from rougher runs with fewer k-points, on the structure relaxed from parallel spins. With the two compared states relaxed and with the full k-points, this state lies 3.2 meV per magnetic atom below parallel spins. The list leaves out further states, from +2.2 up. The atoms that count as magnetic here are 2/3 of the La.", "In its magnetic order, a distortion shifts atoms by up to 0.01 Å, which is averaged out in the structure that is given."]}}